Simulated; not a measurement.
{"formula": "K2NpTaO6", "space_group": "Fm-3m", "property": "electric field gradients and quadrupole couplings", "method": {"name": "r²SCAN+U (U = 1 eV on Np)", "program": "dft", "known_error": "In our tests on 74 crystals, none a known magnet or with a U, 83 quadrupole couplings lay typically 10% from the measured ones, but small ones can be far off, and in four salts with nearly degenerate d orbitals Fe's Mössbauer splittings were mostly 1.6 to 3 times too large."}, "notes": ["The gradients are for atoms at rest. Vzz is the tensor's principal value of largest size. A coupling is the size of eQVzz/h, for the isotope's tabulated quadrupole moment Q (Stone, IAEA, INDC(NDS)-0833, 2021).", "Spin–orbit coupling is left out, which can move the gradients at and beside Np and Ta. In our tests it moved some heavy elements' by next to nothing, and Bi's in Bi₂Se₃ by over half.", "The gradients are those of the magnetic state, whose order, uneven filling of the orbitals or slight distortion can give a site a gradient or an asymmetry that the structure's symmetry forbids. Where it makes a site's atoms differ, the largest is given. An NQR line leaves out the hyperfine field of that order, which would split it.", "The remaining notes are on the crystal's structure and ground state.", "The ground state's moments on neptunium are the spins alone, without the orbital moments that spin–orbit coupling brings. The real moments on neptunium, and their order, may be quite different, or they may vanish.", "With spin–orbit coupling a gap in r²SCAN+U is usually too narrow, so it needn't be nearer the real one than the gap without.", "r²SCAN+U can choose the wrong magnetic order, or give one to a crystal that really has none."], "caution": "The crystal's structure or ground state is in some doubt; see the notes after the results.", "values": {"sites": {"K": {"Vzz_1e21_V_per_m2": 0.093, "asymmetry": 0.0, "isotope": "39K", "quadrupole_coupling_size_MHz": 0.136, "highest_NQR_line_MHz": 0.068}, "Np": {"Vzz_1e21_V_per_m2": null}, "Ta": {"Vzz_1e21_V_per_m2": 0.81, "asymmetry": 0.0, "isotope": "181Ta", "quadrupole_coupling_size_MHz": 61.9, "highest_NQR_line_MHz": 13.3}, "O": {"Vzz_1e21_V_per_m2": 2.32, "asymmetry": 0.32, "Vzz_axis": "along its bonds to Np and Ta", "isotope": "17O", "quadrupole_coupling_size_MHz": 1.44, "highest_NQR_line_MHz": 0.423}}}, "structure": {"cell": {"a": 8.279}, "sites": [["K", "8c", 0.25, 0.25, 0.25], ["Np", "4a", 0, 0, 0], ["Ta", "4b", 0.5, 0.5, 0.5], ["O", "24e", 0.2593, 0, 0]], "relaxed_in": "r²SCAN+U (U = 1 eV on Np)", "starting_structure": "a calculated one from the Alexandria database"}, "ground_state": {"method": "r²SCAN+U", "program": "dft", "energy_above_hull_meV_per_atom": 35, "magnetic_order": "antiferromagnetic"}, "notes_on_the_results": {"notes": ["In 10²¹ V/m², Vzz comes out as +8.38 (asymmetry 0.00) at Np. That isn't given as a value, since the f shell may be partly filled, and this calculation can't be relied on for which of its orbitals are filled.", "By Löwdin's projections, O's p orbital along the axis of Vzz holds 1.57 electrons, and the two across it 1.69 each on average. These counts move charge from anions to cations, so they compare only between sites with like neighbours, and to about 0.03 electron. In our tests an imbalance of under 0.2 electron followed the gradient poorly.", "The remaining notes are on the crystal's structure and ground state.", "An order of the f orbitals strains the crystal by up to 0.5%, which is averaged out in the structure that is given.", "The electrons with a U may settle in several states, and this is the lowest that a search found in this cell."]}, "run_times": {"this_property": ["r²SCAN+U single point with electric field gradients (20 atoms, 200 k-points, spin-polarised): 14 s on 16 vCPUs (AMD EPYC).", "r²SCAN+U single point (20 atoms, 200 k-points, spin-polarised): 23 s on 16 vCPUs (Intel Xeon).", "Together these used 9.9 vCPU-minutes."]}}